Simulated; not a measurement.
{"formula": "TlPr(SeO3)2", "space_group": "C2/c", "property": "relaxed structure and formation energy", "method": {"name": "r²SCAN", "program": "our DFT code", "known_error": "On compounds of trivalent lanthanides with 4f in the core in our tests, it missed measured volumes by 1.5% and five formation enthalpies by 0.1 eV per atom on average. Its competing phases and elements may have used any of our builds. Put on one zero, their energies agreed within 0.13 meV per atom in nine of ten, but about one magnetic run in fifty ended in another state."}, "notes": ["A learned potential took the relaxation's first steps, and DFT finished it. No distortion of lower symmetry was looked for, except any that an order of spins or orbitals brings, so the crystal may be unstable against one.", "The values with spin–orbit coupling rest on a further run, with no atom moved. All the others leave it out. In our tests on six compounds, our DFT code and VASP differed by 0.01 eV per atom on average in the coupling's effect on the formation energy.", "The hull is built from a list of measured and predicted phases of these elements, in the same method. Most of those were relaxed by a learned potential and then loosely by DFT, which in a few left the potential's cell as it was.", "A label such as O1 counts that element's sites, in the structure's order.", "Our list of phases has no other structure of this formula, so none was compared.", "Pr is calculated as trivalent, with its 4f electrons held in the core, so their moment and levels are left out. Its PAW file is pslibrary's, regenerated with an added f projector that was set by agreement with VASP.", "Holding 4f in the core leaves false steps in formation energy from one lanthanide to the next. In our tests against measurement, and relative to La₂O₃, the sesquioxides in plain r²SCAN are bound too weakly by 0.4 eV for each Pr, 0.25 for Nd and 0.1 for Sm, and too strongly by up to 0.1 for Tb to Er and 0.2 for Tm. Gd's and Lu's, with 4f in the valence, are 0.15 and 0.2 too weak on that scale. The steps are smaller in alloys. The energy above the hull mostly cancels these steps. A frozen 4f shell overstates the lanthanides' contraction. In our r²SCAN tests against measured cells, insulators' volumes were typically 2% too large with Pr or Nd and 1 to 2% too small with Dy to Tm, against 0.5% too large with Y, La or Lu. Pr's filled 4f level can really lie above the anions' bands, and narrow the gap greatly. Pr₂O₃'s measured optical gap is 3.9 eV (quoted by Boust et al., arXiv:2110.00400), while in our test HSE06 gave 5.3 with Pr's 4f shell frozen.", "The gap in r²SCAN is usually too narrow, unless a real 4f level lies inside it.", "Its values with spin–orbit coupling are our DFT code's without it, plus the changes that VASP finds in r²SCAN, since our DFT code can't add it with our PAW files that hold 4f electrons in the core."], "structure": {"cell": {"a": 8.682, "b": 10.795, "c": 7.788, "beta": 107.72}, "sites": [["Tl", "4e", 0, 0.1596, 0.25], ["Pr", "4e", 0, 0.5564, 0.25], ["Se", "8f", 0.2052, 0.1244, 0.8014], ["O", "8f", 0.0921, 0.3871, 0.0722], ["O", "8f", 0.1873, 0.2747, 0.7394], ["O", "8f", 0.2252, 0.0471, 0.6205]], "relaxed_in": "r²SCAN", "before_relaxation": {"source": "a calculated one from the Alexandria database", "space_group": "C2/c", "cell": {"a": 8.892, "b": 10.833, "c": 8.014, "beta": 109.83}, "sites": [["Tl", "4e", 0, 0.1616, 0.25], ["Pr", "4e", 0, 0.5535, 0.25], ["Se", "8f", 0.2065, 0.1246, 0.7967], ["O", "8f", 0.0907, 0.3908, 0.07], ["O", "8f", 0.189, 0.2795, 0.7497], ["O", "8f", 0.2285, 0.0553, 0.6134]]}}, "values": {"formation_energy_eV_per_atom": -1.661, "energy_above_hull_meV_per_atom": 10, "band_gap_eV": 4.05, "gap_is_direct": true, "least_direct_gap_eV": 4.05, "density_g_per_cm3": 5.72, "volume_Å3_per_atom": 17.38, "magnetic_order_without_4f_moments": "none", "formation_energy_with_spin_orbit_eV_per_atom": -1.642, "band_gap_with_spin_orbit_eV": 3.98, "least_direct_gap_with_spin_orbit_eV": 3.98, "dimensions_of_bonding": 3, "is_polar": false, "nearest_neighbours_Å": {"Se–O": 1.69, "Pr–O": 2.46, "Tl–O": 2.78}, "neighbours": {"Tl": "8 O at 2.78 to 3.32 Å and 4 Se (2 at 3.51 and 2 at 3.57 Å) [4 more O at 3.87 to 3.91 Å]", "Pr": "8 O at 2.46 to 2.56 Å", "Se": "3 O (2 at 1.69 and 1 at 1.74 Å) and 2 Tl at 3.51 and 3.57 Å", "O1": "1 Se at 1.74 Å, 2 Pr at 2.47 and 2.56 Å and 1 Tl at 3.04 Å", "O2": "1 Se at 1.69 Å, 1 Pr at 2.46 Å and 1 Tl at 2.78 Å", "O3": "1 Se at 1.69 Å, 1 Pr at 2.55 Å and 2 Tl at 3.19 and 3.32 Å"}, "lowest_mixture_of_other_formulas": [{"formula": "Pr2(SeO3)3", "space_group": "P2_1/c", "share_of_atoms": 0.7, "formation_energy_eV_per_atom": -1.995, "structure_is_from": "the Materials Project"}, {"formula": "Tl2SeO3", "space_group": "P2_1/c", "share_of_atoms": 0.3, "formation_energy_eV_per_atom": -0.916, "structure_is_from": "OQMD"}], "energy_above_that_mixture_meV_per_atom": 10}, "notes_on_the_results": {"notes": ["Through its 8 O, Tl shares edges with 2 Tl, 3 Pr and 2 Se, and corners with 4 Pr and 4 Se. Through its 8 O, Pr shares edges with 3 Tl, 2 Pr and 2 Se, and corners with 4 Tl and 4 Se. Through its 3 O, Se shares edges with 1 Tl and 1 Pr, and corners with 2 Tl and 2 Pr.", "The formation energy is relative to hcp Tl, double hcp Pr, trigonal Se and O₂ molecules.", "No moments survive from a start with parallel spins.", "The band gap is direct, at a point near k = (0.34, 0, −0.35). The valence bands are as high at a point near k = (0.25, 0, −0.47), to within 0.01 eV. Here k is in the reciprocal axes of the conventional cell.", "In VASP's r²SCAN, the gap with spin–orbit coupling is 3.98 eV, against 4.05 eV without it."]}, "run_times": {"relaxation_and_ground_state": ["The learned potential PET-OMat, first guess at the structure, which DFT may not use (20 atoms): 8 s on 4 vCPUs (AMD EPYC).", "Our DFT code, r²SCAN single point (20 atoms, 32 k-points, spin-polarised): 31 s on 4 vCPUs (Intel Xeon).", "Our DFT code, r²SCAN relaxation, 2 runs (20 atoms): 21 s (32 k-points, 11 steps) and 21 s (128 k-points, 2 steps) on 16 vCPUs (Intel Xeon).", "Our DFT code, r²SCAN single point with band energies, 3 runs (20 atoms, 32 k-points): from 8 s (bands at 73 k-points) to 41 s (bands at 34 k-points) on 16 vCPUs, summing to 62 s."]}}